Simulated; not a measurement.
{"formula": "Ca3Ni2Si2", "space_group": "Pbcm", "property": "Bader charges", "method": {"name": "r²SCAN, with Bader's analysis of the density", "program": "our DFT code", "known_error": "In our tests on over 100 crystals, our DFT code's and VASP's mean charges of an element differed by 0.01 e in the median, and by about 0.3 e at most, in perchlorates, where our DFT code's match a calculation with all the electrons."}, "notes": ["Sites are numbered by element in the order of the structure's list, and are given only where an element's atoms differ by 0.05 e or more.", "A Bader charge is not an oxidation state: in a salt it's usually smaller, and in an alloy it also counts how the atoms share the space.", "Our own script averages the atoms' charges, and gives any maximum of the density on a bond between two like atoms of a non-metal or metalloid to those atoms.", "Electrons between the atoms, as in an electride, count as an atom's unless the density has a maximum there."], "values": {"mean_charges_e": {"Ca": 1.31, "Ni": -0.79, "Si": -1.18}, "charges_of_unlike_sites_e": {"Si1": -0.77, "Si2": -1.59}, "mean_basin_volumes_Å3": {"Ca": 14.4, "Ni": 19.6, "Si": 28.1}}, "structure": {"cell": {"a": 5.59, "b": 7.841, "c": 12.647}, "sites": [["Ca", "4d", 0.1518, 0.2358, 0.25], ["Ca", "8e", 0.369, 0.6151, 0.6035], ["Ni", "8e", 0.1162, 0.522, 0.0837], ["Si", "4c", 0.0958, 0.25, 0], ["Si", "4d", 0.3153, 0.5836, 0.25]], "relaxed_in": "r²SCAN", "starting_structure": "a calculated one from the Alexandria database"}, "ground_state": {"method": "r²SCAN", "program": "our DFT code", "energy_above_hull_meV_per_atom": 15, "magnetic_order": "none"}, "run_times": {"this_property": ["Our DFT code, r²SCAN single point with Bader charges (28 atoms, 168 k-points): 40 s on 16 vCPUs (Intel Xeon)."]}}